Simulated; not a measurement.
{"formula": "Cu5Mn2O2(PO4)4", "space_group": "C2", "property": "magnetic ground state among collinear orders", "method": {"name": "r²SCAN+U (U = 1.7 eV on Mn)", "program": "dft", "known_error": "On oxides and halides with a U in our tests, it told rightly whether a magnet has a net moment or is an antiferromagnet in 158 of 184, missed measured ordered moments by 0.3 μB on average, and gave an order to 10 of 11 that really have none. Its competing phases and elements may have used one too. Put on one zero, their energies agreed within 0.13 meV per atom in nine of ten, but about one magnetic run in fifty ended in another state."}, "notes": ["The moments are spins alone, and a site's is that within a sphere whose radius is about 0.4 of its atom's shortest bond.", "A label such as Cu1 counts that element's sites, in the structure's order."], "caution": "Some of these results are doubtful; see the notes after them.", "values": {"magnetic_order": "antiferromagnetic", "kind_of_order_is_decided_in_this_method": true, "net_moment_μB_per_formula_unit": 0.0, "site_moments_μB": {"Cu1": [0.67, -0.67], "Cu2": [0.67, -0.67], "Cu3": [0.67, -0.67], "Mn": [3.3, -3.3], "O1": [0.06, -0.06], "O6": [0.09, -0.09], "O5": [0.08, -0.08], "O4": [0.04, -0.04]}, "list_of_orders": [{"order": "the ground state's order (spins opposed in half of the Cu–Mn pairs at 2.94 Å, all of the Cu–Cu pairs at 3.20 Å, all at 4.00 Å and all at 4.31 Å)", "energy_meV_per_magnetic_atom": -27}, {"order": "spins opposed in half of the Cu–Mn pairs at 2.94 Å, all of the Cu–Cu pairs at 3.20 Å, all at 4.00 Å and none at 4.31 Å", "energy_meV_per_magnetic_atom": -27}, {"order": "spins opposed in half of the Cu–Mn pairs at 2.94 Å, all of the Cu–Cu pairs at 3.20 Å, none at 4.00 Å and none at 4.31 Å", "energy_meV_per_magnetic_atom": -27}, {"order": "spins opposed in all of the Cu–Mn pairs at 2.94 Å, all of the Cu–Cu pairs at 3.20 Å, half at 4.00 Å and none at 4.31 Å", "energy_meV_per_magnetic_atom": -23}, {"order": "Cu opposed to Mn (spins opposed in all of the Cu–Mn pairs at 2.94 Å, none of the Cu–Cu pairs at 3.20 Å, none at 4.00 Å and none at 4.31 Å)", "energy_meV_per_magnetic_atom": -21}, {"order": "parallel spins", "energy_meV_per_magnetic_atom": 0}]}, "structure": {"cell": {"a": 12.848, "b": 6.713, "c": 8.169, "beta": 111.95}, "sites": [["Cu", "2a", 0, 0, 0], ["Cu", "4c", 0.1232, 0.3192, 0.7588], ["Cu", "4c", 0.1259, 0.8355, 0.7607], ["Mn", "4c", 0.1039, 0.5756, 0.4585], ["P", "4c", 0.1282, 0.0705, 0.4161], ["P", "4c", 0.16, 0.5788, 0.0874], ["O", "4c", 0.0276, 0.0619, 0.2367], ["O", "4c", 0.0613, 0.5766, 0.661], ["O", "4c", 0.1138, 0.2575, 0.5152], ["O", "4c", 0.1169, 0.7767, 0.986], ["O", "4c", 0.1176, 0.3897, 0.981], ["O", "4c", 0.1195, 0.8873, 0.5241], ["O", "4c", 0.1278, 0.5804, 0.2475], ["O", "4c", 0.209, 0.081, 0.8545], ["O", "4c", 0.2371, 0.0709, 0.3822]], "relaxed_in": "r²SCAN+U (U = 1.7 eV on Mn)", "starting_structure": "a guess, made by putting other elements into another crystal's structure, and relaxing or resizing it with learned potentials"}, "ground_state": {"method": "r²SCAN+U", "program": "dft", "energy_above_hull_meV_per_atom": 0}, "notes_on_the_results": {"notes": ["By their coarse meshes of k-points, the list's energies can be several meV off.", "The crystal's relaxation began in space group C2/m with 29 atoms in the primitive cell, and didn't keep that symmetry.", "Spins are opposed in all of the Cu2–Mn pairs at 2.93 Å and in none of the Cu3–Mn pairs at 2.95 Å.", "This is the lowest state found from 42 collinear starts. The list's distances and energies, per Cu or Mn atom, are from rougher runs with fewer k-points, on the structure to which parallel spins first relaxed. With the two compared states relaxed and with the full k-points, this state lies 30 meV per Cu or Mn atom below parallel spins. The list leaves out further states, from −26 up. In the list, the states at −21 and 0 are metals.", "Parallel spins gain 11.2 meV per Cu or Mn atom by a distortion that changes the crystal's symmetry, to which an opposed order led, and the comparison allows for that.", "The electrons with a U may settle in several states, and this is the lowest that a search found in this cell.", "The crystal has moments on Cu, which has no U, and in our tests on such compounds the gap in r²SCAN+U was typically a third of HSE06's."]}}